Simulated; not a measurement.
{"formula": "AgIr2O6", "space_group": "P-31m", "property": "plasma frequency and Fermi velocity", "method": {"name": "r²SCAN", "program": "The DFT code and BoltzTraP2 26.3.1", "known_error": "In our tests on 28 metals, its plasma frequencies missed the measured ones by 13% in the median and were mostly too high, most of all in the magnets Fe and FeSn, at 1.7 and 2.6 times the measured."}, "notes": ["BoltzTraP2 interpolated the bands from 728 irreducible k-points. The sums over the Fermi surface are at 300 K, without spin–orbit coupling, averaged over magnetic domains. The plasma frequency is Drude's, unscreened. All electrons are taken to have one mean free path λ, which isn't calculated. Correlations that make electrons heavier are left out.", "These are the figures of the magnetic order that is given, and can change much with that order.", "The remaining notes are on the crystal's structure and ground state.", "Without a U, r²SCAN can turn an insulating oxide or halide with moments into a metal.", "The magnetic orders were compared without spin–orbit coupling, which is strong on Ir, and can change which is lowest.", "r²SCAN can give a metal moments that are too large, or that the real one lacks, and can choose the wrong order."], "caution": "The crystal's structure or ground state is in some doubt; see the notes after the results.", "structure": {"cell": {"a": 5.226, "c": 4.605}, "sites": [["Ag", "1a", 0, 0, 0], ["Ir", "2d", "1/3", "2/3", 0.5], ["O", "6k", 0.3734, 0, 0.2745]], "relaxed_in": "r²SCAN", "starting_structure": "a calculated one from the Alexandria database"}, "values": {"plasma_frequency_eV": 2.24, "rms_fermi_velocity_1e5_m_per_s": 2.29, "resistivity_times_mean_free_path_1e-16_ohm_m2": 23.7, "lowest_plasma_frequency_eV": 2.05, "highest_plasma_frequency_eV": 2.33, "resistivity_times_mean_free_path_along_best_axis_1e-16_ohm_m2": 22.6, "resistivity_times_mean_free_path_along_worst_axis_1e-16_ohm_m2": 26.3}, "ground_state": {"method": "r²SCAN", "program": "dft", "energy_above_hull_meV_per_atom": 54, "magnetic_order": "antiferromagnetic"}, "notes_on_the_results": {"notes": ["The plasma frequency is 2.33 eV in the ab plane and 2.05 along c, with a root mean square of 2.24. On their own k-mesh, these sums have 0.44 states per eV and atom at the Fermi level.", "The resistivity times λ is 22.6 × 10⁻¹⁶ Ω m² in the ab plane and 26.3 along c, with a harmonic mean of 23.7.", "The remaining notes are on the crystal's structure and ground state.", "In its magnetic order, a distortion strains the crystal by up to 1.2% and shifts atoms by up to 0.01 Å, which is averaged out in the structure that is given.", "Spin–orbit coupling takes the ground state's largest spin moment from 0.53 to 0.37 μB."]}, "run_times": {"this_property": ["r²SCAN single point with band energies, 6 runs (18 atoms, 550 k-points, spin-polarised): from 44 s (bands at 108 k-points) to 68 s (bands at 364 k-points) on 16 vCPUs (AMD EPYC), summing to 5.5 min.", "BoltzTraP2, band interpolation and Boltzmann transport, 3 runs (18 atoms): from 4 s (16 bands, 273 irreducible k-points) to 8 s (14 bands, 108 irreducible k-points) on 4 vCPUs (Intel Xeon), summing to 19 s.", "Together these used 90 vCPU-minutes."]}}